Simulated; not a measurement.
{"formula": "ScSe2S", "space_group": "Cmcm", "property": "electric field gradients and quadrupole couplings", "method": {"name": "r²SCAN+rVV10", "program": "dft", "known_error": "In our tests on 74 crystals, 83 quadrupole couplings of various elements lay typically 10% from the measured ones, and within 25% four times in five, though small ones can be far off."}, "notes": ["The gradients are for atoms at rest. Vzz is the tensor's principal value of largest size. A coupling is the size of eQVzz/h, for the isotope's tabulated quadrupole moment Q (Stone, IAEA, INDC(NDS)-0833, 2021). A site's number counts its element's sites in the structure's order."], "caution": "Some of these results are doubtful; see the notes after them.", "values": {"sites": {"Sc": {"Vzz_1e21_V_per_m2": -0.72, "asymmetry": 0.01, "Vzz_axis": "along b (towards a neighbouring S)", "isotope": "45Sc", "quadrupole_coupling_size_MHz": 3.81, "highest_NQR_line_MHz": 0.817}, "Se1": {"Vzz_1e21_V_per_m2": -41.3, "asymmetry": 0.04}, "Se2": {"Vzz_1e21_V_per_m2": -41.4, "asymmetry": 0.01}, "S": {"Vzz_1e21_V_per_m2": -3.05, "asymmetry": 0.05, "isotope": "33S", "quadrupole_coupling_size_MHz": 5.11, "highest_NQR_line_MHz": 2.56}}}, "structure": {"cell": {"a": 3.739, "b": 22.869, "c": 3.754}, "sites": [["Sc", "4c", 0, 0.178, 0.25], ["Se", "4c", 0, 0.5773, 0.25], ["Se", "4c", 0, 0.9225, 0.25], ["S", "4c", 0, 0.2928, 0.25]], "relaxed_in": "r²SCAN+rVV10", "starting_structure": "a calculated one from the Alexandria database"}, "ground_state": {"method": "r²SCAN+rVV10", "program": "dft", "energy_above_hull_meV_per_atom": 95, "magnetic_order": "none"}, "notes_on_the_results": {"notes": ["At Se1, Se2 and S, a coarser mesh of k-points may change the gradient by up to a quarter, or by 0.04 × 10²¹ V/m² where it is small."]}, "run_times": {"this_property": ["r²SCAN+rVV10 single point with electric field gradients, 2 runs (8 atoms): 12 s (1,512 k-points) and 19 s (2,750 k-points) on 16 vCPUs (AMD EPYC)."]}}